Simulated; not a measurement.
{"formula": "C16H15IN2", "space_group": "P-1", "property": "band gap", "method": {"name": "HSE06, without phonons or spin–orbit coupling, but for the values that name the coupling", "program": "dft", "known_error": ""}, "notes": ["HSE06's band edges were sought on its k-mesh, at points where the ground state's bands lie at or near their edges, and where its own levels pointed to a narrower gap. So a place that symmetry doesn't fix is usually taken from those bands, and is only rough.", "The change that spin–orbit coupling makes to the gap is from HSE06 made self-consistent with it.", "Coordinates of k are in the reciprocal axes of the conventional cell."], "values": {"band_gap_eV": 2.44, "gap_type": "indirect", "valence_top_at": "near k = (0.2, −0.33, 0.36)", "conduction_bottom_at": "zone-boundary point k = (0.5, 0.5, 0.5)", "least_direct_gap_eV": 2.47, "least_direct_gap_at": "zone-boundary point k = (0.5, 0.5, 0.5)", "band_gap_with_spin_orbit_eV": 2.41, "least_direct_gap_with_spin_orbit_eV": 2.46}, "structure": {"cell": {"a": 8.007, "b": 9.115, "c": 10.704, "alpha": 73.8, "beta": 70.69, "gamma": 75.58}, "sites": [["C", "2i", 0.0087, 0.2565, 0.0709], ["C", "2i", 0.0218, 0.6583, 0.7273], ["C", "2i", 0.0624, 0.2413, 0.1877], ["C", "2i", 0.0943, 0.1653, 0.9703], ["C", "2i", 0.1385, 0.6256, 0.9478], ["C", "2i", 0.1657, 0.0622, 0.6734], ["C", "2i", 0.1715, 0.0341, 0.5511], ["C", "2i", 0.2197, 0.5298, 0.8587], ["C", "2i", 0.2346, 0.0451, 0.9732], ["C", "2i", 0.2467, 0.4411, 0.6561], ["C", "2i", 0.2866, 0.9674, 0.7439], ["C", "2i", 0.2947, 0.9132, 0.4966], ["C", "2i", 0.3191, 0.9562, 0.8719], ["C", "2i", 0.4092, 0.8459, 0.6868], ["C", "2i", 0.4157, 0.817, 0.5644], ["C", "2i", 0.4573, 0.8297, 0.8842], ["H", "2i", 0.0165, 0.3377, 0.3617], ["H", "2i", 0.0361, 0.1973, 0.8863], ["H", "2i", 0.0644, 0.1545, 0.7121], ["H", "2i", 0.0749, 0.1056, 0.4983], ["H", "2i", 0.1709, 0.1515, 0.2123], ["H", "2i", 0.188, 0.6097, 0.0345], ["H", "2i", 0.1427, 0.4013, 0.6357], ["H", "2i", 0.288, 0.0086, 0.0605], ["H", "2i", 0.3243, 0.5053, 0.5613], ["H", "2i", 0.2946, 0.8925, 0.4015], ["H", "2i", 0.335, 0.4398, 0.8676], ["H", "2i", 0.334, 0.3438, 0.7011], ["H", "2i", 0.4028, 0.3364, 0.236], ["H", "2i", 0.5139, 0.7804, 0.9686], ["H", "2i", 0.488, 0.2774, 0.4754], ["N", "2i", 0.1601, 0.5443, 0.7509], ["N", "2i", 0.4883, 0.2336, 0.2258], ["I", "2i", 0.2723, 0.6168, 0.2758]], "relaxed_in": "r²SCAN+rVV10", "starting_structure": "a measured one from the Crystallography Open Database"}, "ground_state": {"method": "r²SCAN+rVV10", "program": "dft", "energy_above_hull_meV_per_atom": 173, "band_gap_eV": 1.92, "band_gap_with_spin_orbit_eV": 1.87, "magnetic_order": "none"}, "notes_on_the_results": {"notes": ["At their nearest, the two edges' k-points lie 0.30 Å⁻¹ apart.", "The remaining notes are on the crystal's structure and ground state.", "Its volume ends 6% smaller than in the measured structure from which it began. The calculation leaves out thermal and zero-point expansion."]}, "run_times": {"this_property": ["HSE06 single point with band energies, 2 runs (68 atoms): 50 s (8 k-points, bands at 3 k-points) and 52 s (18 k-points, bands at 8 k-points) on 32 vCPUs (Intel Xeon).", "HSE06+SOC single point with band energies (68 atoms, 8 k-points, bands at 3 k-points): 5.2 min on 32 vCPUs (Intel Xeon).", "Together these used 3.7 vCPU-hours."]}}